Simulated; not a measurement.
{"subject": "A step of wet etching: the Si–H bond of Si(OH)–H on an edge of a ten-atom cage cut from silicon and capped with H, as on a (100) face, attacked in water by F⁻ with NH₄⁺, with 3 further water molecules", "context": "The cluster is a free molecule that stands for one site of silicon, with no lattice to hold it. The etchant is met in ammonium fluoride. Clusters and etchants are crossed systematically, so this needn't be a workable etch, and one step's rate isn't a film's etch rate.", "cluster_smiles": "O[Si:1]1([H:2])[SiH]2[SiH2][SiH]3[SiH2][SiH]([SiH2]2)[SiH2][SiH]1[SiH2]3", "etchant_smiles": "[F-:3].[NH4+]", "numbered_atoms": "1 is the centre, 2 leaves it, and 3 or an atom like it attacks. Protons on N, O, S and halogens are free to move, so the names are of the starting forms.", "total_charge": 0, "method": {"search": "A learned potential (OrbMol-v2), with a correction for the solvent that we fitted to DFT, searched at random for the complexes, intermediates and saddles, with protons passing directly or by way of the other molecules. It kept only paths on which the named etchant breaks the named bond, though a water may bind the centre too, and which leave the cluster's other bonds whole. So an attack by another of the molecules, on another bond or on a capping group may be faster. Most of that search ran on a quicker network that we taught to copy the potential, which then refined the lowest. All structures are closed shells, so no path by way of radicals, or of the solid's own electrons and holes, was searched.", "structures_and_vibrations": "B3LYP-D4 in PySCF, in a C-PCM continuum of water with SMD's radii (but at least 2 Å for metals), then converged the lowest candidates, followed each saddle downhill to both its ends by relaxations in short steps, and gave the vibrations, by differences of its forces. Its basis is def2-SVP on H to F, and def2-TZVP on heavier atoms without the main groups' f functions, with diffuse functions on N, chalcogens and halogens. Every structure, vibration and energy here is from DFT or beyond. ", "energies": "Final energies are single points by PySCF, in the def2-TZVPD basis with density fitting, in SMD's continuum of water at 25 °C, with SMD18's radii for Br and I and at least 2 Å for each metal. Elements past Kr have def2's scalar-relativistic core potentials, and there is no other relativity, no spin–orbit coupling and no counterpoise correction. The second continuum is C-PCM, with 1.2 times the van der Waals radii (1.32 Å for H, and at least 2.4 Å for metals) and no surface tensions. The values in a vacuum are on the same structures. There most ions with two or more negative charges don't bind their last electrons, which only the basis holds in. CCSD(T) is a composite estimate of its basis limit in a vacuum, with ωB97M-V's solvation energy added: Hartree–Fock in quadruple zeta, MP2's correlation extrapolated from triple and quadruple zeta (both by PySCF), and Psi4's DLPNO-CCSD(T) less its local MP2 in triple zeta, with its normal cut-offs, but for a tight one on pairs and looser ones on triples. The bases are jun-cc-pV(n+d)Z for H, B to F and Al to Cl, cc-pwCVnZ for the d block, and aug-cc-pwCVnZ less its highest diffuse shell for the heavier p block, with core potentials from Cu on. The d block's outer cores and the heavier p block's d shells are correlated, and other cores are frozen. On 14 small reactions of ours, the local approximation was 0.014 eV (0.6% of their mean size) from canonical CCSD(T) on average, and at most 0.04 eV (3%), and bound every complex a little too weakly.", "charges_and_bond_orders": "Charges, Wiberg's bond orders (both in intrinsic atomic orbitals) and frontier levels are ωB97M-V's in SMD. Atoms are numbered by their lines in that point's own structure, and angles are in degrees.", "free_energies": "A free energy adds to each method's energy the zero-point and thermal terms of a rigid rotor and harmonic oscillator, with Grimme's free-rotor entropy for soft modes, at 1 mol/L. Each state is the lowest arrangement that was found for it, with no symmetry number or entropy of conformers, so values are for one bond. Changes of conformer and of hydrogen bonds, the moves of protons away from an intermediate's centre or within the reactants' and products' complexes, and a metal's uptake of water are all taken to be fast.", "barriers_and_rates": "The barrier is the largest rise in free energy along the path, from the separate reactants, their complex, or any intermediate that is reached before that rise's top. B3LYP-D4, with estimated thermal terms, judges which minima off the path are so reached. But where such a minimum seemed deep enough to raise the barrier, and its way in lay within about 30 kJ/mol of that top, ωB97M-V at 25 °C settles it for all methods. Every method's barrier is along the path that is lowest by ωB97M-V, which needn't be its own lowest. Rates are Eyring's, with no tunnelling or recrossing. The continuum is that of pure water at 25 °C at every temperature, which is a rough stand-in for a hot or concentrated bath, and its own entropy is counted in the energy. Bringing molecules together costs a gas's entropy here, so a barrier from the separate reactants probably grows too fast with temperature, by roughly 15 kJ/mol in 100 K, and these rates give no reliable activation energy."}, "known_errors": "These calculations missed their check against measurements, in every method. On 31 measured rates of molecules in water, ωB97M-V's barriers are 13 kJ/mol (17%) off on average, which is over a hundredfold in rate. It orders 49 of 53 clearly different pairs of molecules' rates rightly, but its differences are about as far off as the measured ones are large. Against 19 etch rates of Si, Ge and their compounds, each taken as one site's barrier, it's 27 kJ/mol (30%) off, and orders only 16 of 21 clear pairs rightly, so it doesn't predict selectivities. Its 22 activation energies are 30 kJ/mol (51%) too low on average. No molecule tested an oxidation, fluoride's attack on Si, or any bond of Si or Ge but Si–O, and nothing tested HfO₂, ZrO₂, a low-k film or any III–V compound but AlN. For Si–Si and Si–H bonds, ωB97M-V's barriers are 4 kJ/mol (5%) off on average against five etch rates of silicon, in baths with no oxidant. In our own tests, three new searches in place of the one, with an earlier and less thorough way of following them up, moved 102 barriers by 4 kJ/mol (6%) on average, 13 of them by over 10, and by at most 26. Converging and vibrating the structures again in a triple-zeta basis on every atom moved 21 smaller cases' barriers by 1.2 kJ/mol (1.4%) on average, and by at most 4. The forces leave out the grid's response. Adding it, on a finer grid, moved 34 structures' free energies by 0.3 kJ/mol on average (0.4% of a typical barrier), and by at most 3.", "separate_reactants": {"about": "The zero of every level is the cluster alone at 1 mol/L, and the etchant together with its waters at 1 mol/L, each in the continuum. That leaves out the coming together of F⁻ and NH₄⁺ from a dilute bath, whose free energy is −6 kJ/mol by ωB97M-V at 1 mol/L, from three waters round each. The etchant's waters are arranged as in a further search, for forms with fewer hydrogen bonds, whose softer vibrations lower the free energy. ", "cluster": {"centre": "Si2", "centre's_charge": 0.74, "centre's_neighbours": [{"atoms": "Si2–H13", "group": "H, which leaves", "length_ang": 1.492, "bond_order": 0.9, "charge": -0.15}, {"atoms": "Si2–O1", "group": "OH", "length_ang": 1.675, "bond_order": 0.75, "charge": -0.9, "hydrogen_bonds_accepted": 0, "angle_from_the_leaving_atom": 110}, {"atoms": "Si2–Si3", "group": "SiH(Si)(Si)", "length_ang": 2.344, "bond_order": 0.97, "charge": 0.01, "angle_from_the_leaving_atom": 110}, {"atoms": "Si2–Si10", "group": "SiH(Si)(Si)", "length_ang": 2.351, "bond_order": 0.94, "charge": -0.02, "angle_from_the_leaving_atom": 109}], "highest_filled_eV": -9.195, "lowest_empty_eV": 0.374}, "etchant_with_its_waters": {"molecules": "F⁻ + NH₄⁺ + 3 H₂O", "highest_filled_eV": -11.274, "imaginary_modes_counted_as_real_per_cm": ["50i", "33i", "23i", "15i"]}}, "mechanism": "associative: the centre takes a new group, and the bond breaks afterwards", "lowest_path_found": [{"point": "the reactants' complex", "molecules": "Si₁₀H₁₆O + F⁻ + NH₄⁺ + 3 H₂O", "free_energy_at_25_C_kJ_per_mol": {"ωB97M-V": 28.1, "PBE0-D3(BJ)": 19.0, "r²SCAN-D4": 21.9, "LC-ωPBE-D3(BJ)": 28.5, "ωB97M-V in C-PCM": 21.5}, "energy_without_thermal_terms_by_ωB97M-V_kJ_per_mol": -48.9, "centre": "Si2", "centre's_charge": 0.74, "centre's_neighbours": [{"atoms": "Si2–H3", "group": "H, which leaves", "length_ang": 1.494, "bond_order": 0.9, "charge": -0.15}, {"atoms": "Si2–O1", "group": "OH", "length_ang": 1.659, "bond_order": 0.77, "charge": -0.92, "hydrogen_bonds_accepted": 1, "angle_from_the_leaving_atom": 110}, {"atoms": "Si2–Si4", "group": "SiH(Si)(Si)", "length_ang": 2.355, "bond_order": 0.94, "charge": -0.03, "angle_from_the_leaving_atom": 108}, {"atoms": "Si2–Si11", "group": "SiH(Si)(Si)", "length_ang": 2.346, "bond_order": 0.96, "charge": 0.0, "angle_from_the_leaving_atom": 109}]}, {"point": "saddle 1", "what": "Between the two ends of its descents, Si2–F13 forms.", "unstable_mode_per_cm": "12, which isn't imaginary", "that_mode_mostly_changes": ["Si2–F13"], "free_energy_at_25_C_kJ_per_mol": {"ωB97M-V": 50.4, "PBE0-D3(BJ)": 58.7, "r²SCAN-D4": 55.1, "LC-ωPBE-D3(BJ)": 55.7, "ωB97M-V in C-PCM": 50.2}, "energy_without_thermal_terms_by_ωB97M-V_kJ_per_mol": -30.4, "centre": "Si2", "centre's_charge": 0.72, "centre's_neighbours": [{"atoms": "Si2–H3", "group": "H, which leaves", "length_ang": 1.475, "bond_order": 0.93, "charge": -0.13}, {"atoms": "Si2–O1", "group": "OH", "length_ang": 1.733, "bond_order": 0.63, "charge": -0.89, "hydrogen_bonds_accepted": 1, "angle_from_the_leaving_atom": 96}, {"atoms": "Si2–Si4", "group": "SiH(Si)(Si)", "length_ang": 2.35, "bond_order": 0.95, "charge": 0.0, "angle_from_the_leaving_atom": 119}, {"atoms": "Si2–Si11", "group": "SiH(Si)(Si)", "length_ang": 2.346, "bond_order": 0.95, "charge": 0.03, "angle_from_the_leaving_atom": 119}, {"atoms": "Si2–F13", "group": "F", "length_ang": 2.42, "bond_order": 0.13, "charge": -0.68, "hydrogen_bonds_accepted": 2, "angle_from_the_leaving_atom": 73}]}, {"point": "intermediate 1", "what": "an adduct", "molecules": "Si₁₀H₁₆OF⁻ + NH₄⁺ + 3 H₂O", "free_energy_at_25_C_kJ_per_mol": {"ωB97M-V": 43.1, "PBE0-D3(BJ)": 47.1, "r²SCAN-D4": 42.9, "LC-ωPBE-D3(BJ)": 53.7, "ωB97M-V in C-PCM": 36.4}, "energy_without_thermal_terms_by_ωB97M-V_kJ_per_mol": -39.8, "centre": "Si2", "centre's_charge": 0.84, "centre's_neighbours": [{"atoms": "Si2–H3", "group": "H, which leaves", "length_ang": 1.545, "bond_order": 0.79, "charge": -0.27}, {"atoms": "Si2–O1", "group": "OH", "length_ang": 1.713, "bond_order": 0.68, "charge": -0.86, "hydrogen_bonds_accepted": 1, "angle_from_the_leaving_atom": 92}, {"atoms": "Si2–Si4", "group": "SiH(Si)(Si)", "length_ang": 2.358, "bond_order": 0.91, "charge": -0.01, "angle_from_the_leaving_atom": 94}, {"atoms": "Si2–Si11", "group": "SiH(Si)(Si)", "length_ang": 2.358, "bond_order": 0.92, "charge": -0.01, "angle_from_the_leaving_atom": 94}, {"atoms": "Si2–F13", "group": "F", "length_ang": 1.908, "bond_order": 0.3, "charge": -0.62, "hydrogen_bonds_accepted": 2, "angle_from_the_leaving_atom": 175}]}, {"point": "saddle 2", "what": "Between the two ends of its descents, Si2–H3 breaks and H36 moves from N14 to H3.", "unstable_mode_per_cm": "759i", "that_mode_mostly_changes": ["N14–H36", "H3–H36"], "free_energy_at_25_C_kJ_per_mol": {"ωB97M-V": 85.4, "PBE0-D3(BJ)": 77.3, "r²SCAN-D4": 67.7, "LC-ωPBE-D3(BJ)": 91.7, "ωB97M-V in C-PCM": 79.2}, "energy_without_thermal_terms_by_ωB97M-V_kJ_per_mol": 21.4, "centre": "Si2", "centre's_charge": 1.07, "centre's_neighbours": [{"atoms": "Si2–H3", "group": "H₂, which leaves", "length_ang": 1.908, "bond_order": 0.27, "charge": -0.28}, {"atoms": "Si2–O1", "group": "OH", "length_ang": 1.672, "bond_order": 0.73, "charge": -0.88, "hydrogen_bonds_accepted": 1, "angle_from_the_leaving_atom": 84}, {"atoms": "Si2–Si4", "group": "SiH(Si)(Si)", "length_ang": 2.351, "bond_order": 0.91, "charge": -0.01, "angle_from_the_leaving_atom": 82}, {"atoms": "Si2–Si11", "group": "SiH(Si)(Si)", "length_ang": 2.351, "bond_order": 0.9, "charge": -0.02, "angle_from_the_leaving_atom": 81}, {"atoms": "Si2–F13", "group": "F", "length_ang": 1.701, "bond_order": 0.5, "charge": -0.63, "hydrogen_bonds_accepted": 0, "angle_from_the_leaving_atom": 180}], "other_changing_bonds": [{"atoms": "H3–H36", "length_ang": 0.987, "bond_order": 0.45}, {"atoms": "N14–H36", "length_ang": 1.357, "bond_order": 0.4}]}, {"point": "the products' complex", "molecules": "Si₁₀H₁₄OF⁻ + NH₄⁺ + H₂ + 3 H₂O", "free_energy_at_25_C_kJ_per_mol": {"ωB97M-V": -34.9, "PBE0-D3(BJ)": -32.9, "r²SCAN-D4": -43.3, "LC-ωPBE-D3(BJ)": -25.4, "ωB97M-V in C-PCM": -41.2}, "energy_without_thermal_terms_by_ωB97M-V_kJ_per_mol": -93.6, "centre": "Si2", "centre's_charge": 1.19, "centre's_neighbours": [{"atoms": "Si2–H3", "group": "H₂, which leaves", "length_ang": 5.385, "bond_order": 0, "charge": 0.01}, {"atoms": "Si2–O1", "group": "O", "length_ang": 1.595, "bond_order": 0.96, "charge": -1.02, "hydrogen_bonds_accepted": 3}, {"atoms": "Si2–Si4", "group": "SiH(Si)(Si)", "length_ang": 2.364, "bond_order": 0.88, "charge": -0.06}, {"atoms": "Si2–Si11", "group": "SiH(Si)(Si)", "length_ang": 2.364, "bond_order": 0.88, "charge": -0.07}, {"atoms": "Si2–F13", "group": "F", "length_ang": 1.655, "bond_order": 0.57, "charge": -0.6, "hydrogen_bonds_accepted": 0}]}], "barrier": {"at_25_C_kJ_per_mol": {"ωB97M-V": 85.4, "PBE0-D3(BJ)": 77.3, "r²SCAN-D4": 67.7, "LC-ωPBE-D3(BJ)": 91.7, "ωB97M-V in C-PCM": 79.2}, "range_over_the_methods_kJ_per_mol": 24.0, "that_range_as_percent_of_ωB97M-V's_barrier": 28, "by_ωB97M-V_it_runs": "from the separate reactants to saddle 2", "its_parts_by_ωB97M-V_kJ_per_mol": {"energy_in_a_vacuum": -75.1, "the_continuum": 96.5, "zero_point_energy": 0.5, "thermal_enthalpy": -4.4, "minus_T_times_entropy": 67.9}, "the_same_rise_by_the_structures'_B3LYP-D4_kJ_per_mol": 99.1}, "rates": [{"celsius": 25, "barrier_by_ωB97M-V_kJ_per_mol": 85.4, "log10_of_the_rate_per_second_with_1_mol_per_L_of_etchant_with_its_parts_together": {"ωB97M-V": -2.2, "PBE0-D3(BJ)": -0.8, "r²SCAN-D4": 0.9, "LC-ωPBE-D3(BJ)": -3.3, "ωB97M-V in C-PCM": -1.1}}, {"celsius": 80, "barrier_by_ωB97M-V_kJ_per_mol": 97.4, "log10_of_the_rate_per_second_with_1_mol_per_L_of_etchant_with_its_parts_together": {"ωB97M-V": -1.5, "PBE0-D3(BJ)": -0.3, "r²SCAN-D4": 1.1, "LC-ωPBE-D3(BJ)": -2.5, "ωB97M-V in C-PCM": -0.6}}], "net_reaction": {"about": "That bond's reaction with the neutral reagent, between separate molecules in the continuum with no explicit water, each at 1 mol/L but for water, which is pure. Against eight measured equilibria, ωB97M-V's net reactions are 28 kJ/mol (109%) too favourable for the four in which HF replaces a borate's OH, and 6 (47%) off on average for the rest. Against the NBS tables (Wagman et al., J. Phys. Chem. Ref. Data 11, Suppl. 2, 1982), ωB97M-V in SMD hydrates a lone HF 14 kJ/mol (43%) too weakly, and a water 4 kJ/mol (16%) too strongly, which by itself makes the side with HF too high.", "smiles": "F + O[SiH]1[SiH]2[SiH2][SiH]3[SiH2][SiH]([SiH2]2)[SiH2][SiH]1[SiH2]3 >> O[Si]1(F)[SiH]2[SiH2][SiH]3[SiH2][SiH]([SiH2]2)[SiH2][SiH]1[SiH2]3 + [H][H]", "free_energy_at_25_C_kJ_per_mol": {"ωB97M-V": -106.8, "PBE0-D3(BJ)": -96.6, "r²SCAN-D4": -112.7, "LC-ωPBE-D3(BJ)": -101.0, "CCSD(T)": -103.1, "ωB97M-V in C-PCM": -111.4}, "energy_without_thermal_terms_by_ωB97M-V_kJ_per_mol": -104.2}, "other_saddles_or_held_points": {"about": "These are the structures' own B3LYP-D4 energies, with no thermal terms, above the reactants' complex. None is on the paths above.", "list": [{"between": ["the products' complex", "an intermediate with the bond broken and a new group on the centre"], "is_a_saddle": true, "energy_kJ_per_mol": 91.2, "changing_bonds_ang": ["O–H 1.17", "H–H 1.07"]}]}, "starts_in_the_search": 10068, "doubts": ["Some of these results are doubtful; see the notes after them."], "series": ["Si–H on cages cut from silicon, in which what changes is the site", "Si(OH)–H on an edge of a ten-atom cage cut from silicon and capped with H, as on a (100) face with each etchant"], "structures_ang": {"the separate cluster": ["O -1.976 -3.058 0.695", "Si -0.884 -2.355 -0.363", "Si 1.015 -1.841 0.912", "Si 2.613 -0.806 -0.463", "Si 1.733 1.164 -1.385", "Si 1.101 2.618 0.346", "Si -0.516 1.591 1.704", "Si 0.389 -0.368 2.629", "Si -2.395 1.059 0.401", "Si -1.772 -0.402 -1.326", "Si -0.151 0.630 -2.676", "H -2.850 -3.300 0.350", "H -0.534 -3.320 -1.445", "H 1.585 -3.091 1.494", "H 3.022 -1.736 -1.552", "H 3.824 -0.490 0.345", "H 2.763 1.818 -2.243", "H 0.550 3.876 -0.231", "H 2.293 2.974 1.164", "H -0.912 2.523 2.800", "H 1.577 -0.027 3.460", "H -0.615 -1.022 3.514", "H -2.979 2.306 -0.166", "H -3.434 0.418 1.254", "H -2.968 -0.747 -2.151", "H -0.719 1.867 -3.280", "H 0.240 -0.282 -3.787"], "the reactants' complex": ["O 1.795 0.539 -0.803", "Si 0.546 -0.163 -1.640", "H 1.021 -0.636 -2.976", "Si -0.361 -2.020 -0.511", "Si -1.282 -1.399 1.557", "Si -2.913 0.258 1.237", "Si -4.634 -0.632 -0.089", "Si -3.767 -1.317 -2.160", "Si -2.089 -2.924 -1.822", "Si -2.851 0.552 -3.243", "Si -1.119 1.461 -1.943", "Si -1.967 2.110 0.147", "F 3.745 -0.866 -0.113", "N 1.780 1.248 1.958", "O 5.496 0.937 0.526", "O 2.856 -1.376 2.283", "O 4.186 2.719 2.114", "H 2.598 -0.044 -0.567", "H 0.691 -3.057 -0.296", "H -0.226 -0.896 2.476", "H -1.908 -2.588 2.202", "H -3.467 0.682 2.556", "H -5.695 0.391 -0.303", "H -5.254 -1.793 0.610", "H -4.858 -1.897 -2.997", "H -2.669 -4.116 -1.144", "H -1.553 -3.368 -3.139", "H -3.909 1.578 -3.455", "H -2.324 0.159 -4.579", "H -0.541 2.649 -2.640", "H -0.874 2.680 0.983", "H -3.001 3.168 -0.029", "H 4.851 0.214 0.280", "H 0.955 1.589 2.458", "H 2.590 1.896 2.085", "H 1.581 1.159 0.942", "H 2.200 -2.087 2.229", "H 6.224 0.488 0.981", "H 3.207 -1.272 1.356", "H 2.052 0.299 2.292", "H 4.182 3.568 1.646", "H 4.706 2.105 1.532"], "saddle 1": ["O -1.694 0.899 2.149", "Si -0.342 0.058 1.466", "H -0.343 -1.044 2.446", "Si -1.028 -0.381 -0.738", "Si -1.816 1.647 -1.634", "Si -0.089 3.242 -1.630", "Si 1.710 2.439 -2.909", "Si 2.497 0.421 -1.997", "Si 0.714 -1.096 -2.126", "Si 3.233 0.925 0.172", "Si 1.427 1.599 1.497", "Si 0.630 3.611 0.577", "F 1.414 -1.468 0.799", "N -3.871 -0.880 2.005", "O -2.641 -3.356 1.669", "O 3.436 -2.943 0.012", "O -0.050 -3.595 0.885", "H -1.942 1.765 1.791", "H -2.161 -1.355 -0.761", "H -2.959 2.167 -0.829", "H -2.308 1.456 -3.028", "H -0.586 4.523 -2.215", "H 2.797 3.460 -2.930", "H 1.264 2.234 -4.317", "H 3.642 -0.060 -2.827", "H 0.230 -1.050 -3.541", "H 1.127 -2.500 -1.876", "H 4.160 2.091 0.036", "H 4.025 -0.166 0.791", "H 1.875 1.868 2.897", "H 1.696 4.652 0.588", "H -0.514 4.139 1.377", "H -4.484 -0.897 2.827", "H -3.403 -1.816 1.890", "H -3.142 -0.137 2.120", "H -4.436 -0.675 1.173", "H -1.690 -3.402 1.385", "H -2.695 -3.908 2.464", "H 3.114 -3.366 -0.797", "H 2.687 -2.356 0.298", "H -0.002 -3.972 -0.005", "H 0.520 -2.773 0.849"], "intermediate 1": ["O 1.988 0.589 -1.853", "Si 0.716 -0.343 -1.182", "H 0.725 -1.322 -2.378", "Si 0.957 -2.043 0.434", "Si -0.163 -3.940 -0.380", "Si -2.428 -3.438 -0.751", "Si -3.389 -2.798 1.294", "Si -2.284 -0.907 2.143", "Si -0.030 -1.476 2.485", "Si -2.539 0.847 0.601", "Si -1.556 0.235 -1.437", "Si -2.682 -1.654 -2.256", "F 0.843 0.927 0.236", "N 0.577 3.606 -0.215", "O 3.126 4.408 -1.044", "O 2.970 1.266 1.874", "O 4.054 1.900 -0.622", "H 2.271 0.231 -2.707", "H 2.389 -2.411 0.664", "H -0.091 -5.070 0.592", "H 0.457 -4.419 -1.649", "H -3.137 -4.646 -1.271", "H -3.295 -3.920 2.271", "H -4.836 -2.500 1.099", "H -2.912 -0.530 3.446", "H 0.678 -0.344 3.144", "H 0.007 -2.622 3.441", "H -1.927 2.094 1.141", "H -4.000 1.116 0.450", "H -1.735 1.352 -2.418", "H -2.154 -2.042 -3.595", "H -4.140 -1.386 -2.423", "H 1.509 3.990 -0.514", "H 0.666 2.582 -0.032", "H 0.262 4.080 0.638", "H -0.117 3.762 -0.954", "H 3.581 5.028 -0.454", "H 3.557 3.525 -0.884", "H 2.140 1.117 1.368", "H 2.770 2.003 2.469", "H 3.334 1.412 -1.094", "H 3.839 1.743 0.324"], "saddle 2": ["O 0.869 -2.200 0.147", "Si 0.290 -0.727 0.685", "H -0.585 -0.686 -1.009", "Si -1.924 -0.508 1.444", "Si -1.955 1.119 3.136", "Si -1.083 3.134 2.296", "Si -2.390 3.822 0.469", "Si -2.330 2.198 -1.229", "Si -3.245 0.225 -0.344", "Si -0.100 1.996 -1.935", "Si 1.217 1.268 -0.142", "Si 1.138 2.870 1.573", "F 1.068 -0.756 2.198", "N -0.713 -2.171 -2.817", "O 2.605 -2.198 -1.973", "O 4.520 -3.339 -0.361", "O 2.635 -3.626 1.611", "H 1.469 -2.687 0.776", "H -2.443 -1.802 1.982", "H -3.342 1.371 3.624", "H -1.147 0.672 4.306", "H -1.139 4.182 3.359", "H -1.877 5.122 -0.051", "H -3.796 4.041 0.912", "H -3.172 2.666 -2.371", "H -4.630 0.543 0.115", "H -3.362 -0.828 -1.389", "H 0.013 1.068 -3.093", "H 0.340 3.342 -2.408", "H 2.632 1.068 -0.577", "H 1.991 2.445 2.720", "H 1.645 4.194 1.109", "H -1.590 -2.028 -3.323", "H 0.068 -2.006 -3.458", "H -0.672 -3.142 -2.496", "H -0.632 -1.322 -1.762", "H 1.895 -2.205 -1.286", "H 2.297 -2.806 -2.662", "H 5.210 -2.682 -0.186", "H 3.908 -2.907 -1.008", "H 3.398 -3.530 0.987", "H 2.918 -3.188 2.429"], "the products' complex": ["O -1.493 0.639 1.251", "Si -1.445 0.309 -0.309", "H -0.256 -3.472 3.336", "Si -0.260 1.932 -1.554", "Si -0.320 1.420 -3.843", "Si 0.594 -0.711 -4.213", "Si 2.820 -0.735 -3.467", "Si 2.894 -0.236 -1.175", "Si 1.976 1.899 -0.840", "Si 1.660 -1.850 0.000", "Si -0.570 -1.846 -0.732", "Si -0.624 -2.330 -3.027", "F -2.977 0.304 -0.934", "N 0.563 0.953 2.964", "O -2.384 2.753 2.608", "O -2.360 -1.017 3.164", "O -1.683 1.160 4.825", "H -2.050 -0.459 2.396", "H -0.832 3.292 -1.324", "H 0.452 2.427 -4.625", "H -1.726 1.452 -4.335", "H 0.554 -1.025 -5.672", "H 3.419 -2.077 -3.713", "H 3.620 0.265 -4.228", "H 4.311 -0.250 -0.706", "H 2.057 2.261 0.603", "H 2.780 2.900 -1.597", "H 1.717 -1.552 1.459", "H 2.280 -3.189 -0.208", "H -1.341 -2.879 0.023", "H -2.035 -2.347 -3.508", "H -0.042 -3.675 -3.295", "H 1.180 0.137 3.027", "H -0.153 0.817 2.188", "H 1.128 1.789 2.787", "H 0.025 1.064 3.844", "H -0.321 -3.354 2.586", "H -3.333 2.869 2.453", "H -1.750 -1.770 3.186", "H -2.111 1.996 2.016", "H -1.955 0.310 4.410", "H -2.007 1.827 4.177"]}, "notes_on_the_results": {"doubts": ["For saddle 1: the surface is so flat that the vibrations don't confirm it as a saddle."]}, "run_times": ["search by a learned potential (OrbMol-v2) plus a model of solvation (42 atoms): 1,040 s on 32 vCPUs (Intel Xeon).", "convergence of saddles, with the descents to their ends, by B3LYP-D4 in C-PCM water, in PySCF, 4 runs (42 atoms): 1,523 to 3,669 s each on 32 vCPUs (AMD EPYC).", "relaxation of the lowest candidates by B3LYP-D4 in C-PCM water, in PySCF, 3 runs (42 atoms): 1,267 to 2,032 s each on 32 vCPUs (AMD EPYC).", "vibrations by B3LYP-D4 in C-PCM water, in PySCF, 20 runs (27 to 42 atoms): 805 to 2,848 s each on 32 vCPUs (AMD EPYC, Intel Xeon).", "def2-TZVPD single points in PySCF, in four functionals in SMD water, and in ωB97M-V also in C-PCM and a vacuum, 6 runs (42 atoms): 1,121 to 1,602 s each on 16 vCPUs (AMD EPYC).", "search by a learned potential (OrbMol-v2) plus a model of solvation, 3 runs (15 to 27 atoms): 46 to 397 s each on 16 vCPUs (AMD EPYC, Intel Xeon).", "relaxation of the lowest candidates by B3LYP-D4 in C-PCM water, in PySCF, 2 runs (27 atoms): 231 to 264 s each on 16 vCPUs (AMD EPYC).", "relaxation of the lowest candidates by B3LYP-D4 in C-PCM water, in PySCF, 3 runs (2 to 15 atoms): 12 to 152 s each on 4 vCPUs (AMD EPYC).", "vibrations by B3LYP-D4 in C-PCM water, in PySCF, 3 runs (2 to 15 atoms): 4 to 250 s each on 4 vCPUs (AMD EPYC).", "search by a learned potential (OrbMol-v2) plus a model of solvation, 2 runs (2 atoms): 11 to 13 s each on 4 vCPUs (AMD EPYC).", "def2-TZVPD single points in PySCF, in four functionals in SMD water, and in ωB97M-V also in C-PCM and a vacuum, 2 runs (27 atoms): 542 to 688 s each on 8 vCPUs (AMD EPYC).", "def2-TZVPD single points in PySCF, in four functionals in SMD water, and in ωB97M-V also in C-PCM and a vacuum, 3 runs (2 to 15 atoms): 5 to 102 s each on 4 vCPUs (AMD EPYC)."]}